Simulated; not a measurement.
{"formula": "Fe2Al", "space_group": "P-3m1", "property": "surface energy and work function", "of": {"face": "(0 0 0 1)", "terminations": ["Fe, with Fe at 0.63 Å beneath it as cut", "Al, with Fe at 0.96 Å beneath it as cut"]}, "method": {"name": "r²SCAN on a slab", "program": "dft", "known_error": "In our r²SCAN tests on four faces of Fe and Ni, work functions were 0.25 to 1.0 eV too low, and Fe's mean surface energy matched measurement; other magnets' are untested."}, "notes": ["The slab was started in the crystal's magnetic order, and no other was tried at the face.", "The surface stress is rough: in our test on one face of a metal, it went from 0.8 to 1.9 N/m with the mesh and the thickness.", "The moments are sizes, for each element's outermost atoms, however deep those lie. Each is within a sphere whose radius is about 0.4 of its atom's shortest bond, so a change in that bond at the face changes the value by that alone.", "The cut breaks 41.5 Fe–Al (2.55 to 2.85 Å), 13.8 Fe–Fe (2.56 Å) and 6.9 Al–Al (2.56 Å) bonds per nm², for the two new faces together.", "The slab's two sides differ, so its energy and stress are their means, and any pair of numbers is in the order of the terminations.", "The slab is bare and stoichiometric. A learned potential (PET-OMat) chose its cut and starting positions, from which r²SCAN relaxed it, with its middle held. A reconstruction may have been missed, and no other thickness was tried.", "The remaining notes are on the crystal's structure and ground state.", "r²SCAN can give a metal moments that are too large, or that the real one lacks, and can choose the wrong order."], "values": {"mean_surface_energy_J_per_m2": 2.51, "work_function_eV": [3.96, 4.07], "mean_tensile_surface_stress_averaged_over_directions_N_per_m": 0.8, "outer_atoms_move_out_from_slab_middle_A": [{"Fe": -0.12}, {"Al": -0.05}], "moment_within_spheres_of_topmost_atoms_μB": [{"Fe": 2.93}, {"Fe": 2.44}], "their_moment_within_spheres_in_the_crystal_μB": [{"Fe": 2.55}, {"Fe": 2.55}]}, "structure": {"cell": {"a": 4.086, "c": 2.556}, "sites": [["Fe", "2d", "1/3", "2/3", 0.3775], ["Al", "1a", 0, 0, 0]], "relaxed_in": "r²SCAN", "starting_structure": "a calculated one from the Alexandria database", "slab": {"atoms": 15, "thickness_A": 12.8, "surface_cell": {"a": 4.09, "b": 4.09, "gamma": 120.0}}}, "ground_state": {"method": "r²SCAN", "program": "dft", "energy_above_hull_meV_per_atom": 0, "magnetic_order": "ferromagnetic"}, "notes_on_the_results": {"notes": ["Another cut of this face gives 2.45 J/m²."]}, "run_times": {"this_property": ["The learned potential PET-OMat, first guess at the structure, which DFT may not use (3 atoms): 6 s on 4 vCPUs (AMD EPYC).", "The learned potential PET-OMat, screening and relaxations of candidate slabs, 3 runs (at most 96 atoms): from 21 s (1 face) to 1.8 min (13 faces) on 16 vCPUs (AMD EPYC), summing to 2.8 min.", "r²SCAN relaxation in a fixed cell, 5 runs (spin-polarised, cell with vacuum): from 20 s (15 atoms, 81 k-points, 5 steps) to 79 s (30 atoms, 54 k-points, 5 steps) on 16 vCPUs (AMD EPYC), summing to 3.5 min.", "r²SCAN single point, 7 runs (spin-polarised): from 23 s (15 atoms, 196 k-points, cell with vacuum) to 78 s (30 atoms, 112 k-points, cell with vacuum) on 16 vCPUs (AMD EPYC), summing to 5.0 min.", "r²SCAN single point, 3 runs (3 atoms, spin-polarised): from 20 s (5,096 k-points) to 1.8 min (5,852 k-points) on 4 vCPUs (AMD EPYC), summing to 3.1 min.", "Together these used 3.2 vCPU-hours.", "These runs were for 5 cuts of its faces together."]}}